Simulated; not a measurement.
{"formula": "Bi14Te13S8", "space_group": "R-3", "property": "refractive index and optical absorption", "method": {"name": "r²SCAN+rVV10 by independent particles, moved to HSE06's gap, without excitons, local fields, phonons or spin–orbit coupling", "program": "dft", "known_error": "In our test on PbTe, whose gap spin–orbit coupling nearly closes, this method falsely made it a solar cell of 28% efficiency."}, "notes": ["The onsets share the error of HSE06's gap. In our tests on 56 compounds of Tl, Pb or Bi, HSE06 without spin–orbit coupling missed the measured gap by 0.5 eV on average, and was usually too wide.", "The remaining notes are on the crystal's structure and ground state.", "The ground state's band edges weren't searched for again with spin–orbit coupling, so its gap with that may be too wide. The ground state's two gaps alone don't show whether spin–orbit coupling has inverted the bands.", "Without spin–orbit coupling, the gap in r²SCAN+rVV10 of a compound of Pb, Bi or Po can be far wider than the real one, as it is in PbTe and Bi₂Te₃.", "With spin–orbit coupling a gap in r²SCAN+rVV10 is usually too narrow, unless the bands are inverted, so it needn't be nearer the real one than the gap without."], "caution": "Some of these results are doubtful; see the notes after them.", "values": {"refractive_index_at_long_wavelengths": 4.28, "electronic_permittivity": 18.3, "refractive_index_at_589_nm": 6.06, "refractive_index_at_589_nm_by_polarisation": {"across c": 6.31, "along c": 5.59}, "birefringence_at_long_wavelengths": 0.262, "birefringence_at_589_nm": 0.72, "abbe_number": null, "onset_of_direct_absorption_at_1_per_μm_eV": 1.21, "onset_above_band_gap_eV": 0.38, "onset_of_direct_absorption_at_10_per_μm_eV": 1.73, "direct_absorption_at_589_nm_per_μm": 36, "efficiency_of_an_ideal_solar_cell_0.5_μm_thick_by_direct_absorption_percent": 21.2}, "structure": {"cell": {"a": 11.206, "c": 30.682}, "sites": [["Bi", "6c", 0, 0, 0.3923], ["Bi", "18f", 0.0432, 0.2295, 0.2772], ["Bi", "18f", 0.052, 0.2475, 0.0613], ["Te", "3a", 0, 0, 0], ["Te", "18f", 0.0518, 0.2408, 0.8833], ["Te", "18f", 0.0618, 0.2426, 0.4509], ["S", "6c", 0, 0, 0.2323], ["S", "18f", 0.0419, 0.237, 0.666]], "relaxed_in": "r²SCAN+rVV10", "starting_structure": "a calculated one from the Materials Project"}, "ground_state": {"method": "r²SCAN+rVV10", "program": "dft", "energy_above_hull_meV_per_atom": 17, "magnetic_order": "none"}, "notes_on_the_results": {"notes": ["Spin–orbit coupling takes much of r²SCAN's gap, so this spectrum, which lacks it, may be far from the real one.", "Every transition is moved up by 0.20 eV, which makes the least direct gap 0.83 eV, as in HSE06. That is also its band gap.", "The transition across r²SCAN+rVV10's least direct gap, at Γ, is weak: its Kane energy 2|p|²/m is 0.79 eV, as a mean over polarisations (0.00 across c and 2.4 along c). The first transition at that point whose mean Kane energy is 1 eV or more lies 0.80 eV higher.", "Direct absorption that is under 1 per μm, but can still matter in a thick piece, begins at the least direct gap of 0.83 eV.", "Some polarisation reaches 1 per μm at 1.07 eV, and at 1.23 eV all of them do, a spread of 0.16 eV. By axis, it is first reached at 1.23 eV across c and 1.07 eV along c.", "Up to 8 eV, the mean ε₂, smoothed, has a peak of 39 at 2.8 eV.", "Light of 589 nm lies above the direct gap, so the index there is the real part of a complex one, which we haven't tested and which can change fast with the wavelength. The mean index doesn't rise from 656 nm to 486, where it is 5.97 and 5.65, so it has no Abbe number.", "Sunlight (AM1.5G) offers 52.9 mA/cm² above the band gap of 0.83 eV, of which a film 500 nm thick on a mirror, with no reflection at its front, absorbs 42.8. With only the radiative loss of a perfect absorber with that gap, a film's efficiency would be 21.2%.", "Local fields would lower the index and the absorption most for light polarised perpendicular to its layers. In our tests on four layered semiconductors, that index less the one within the layers was 0.2 to 0.6 too high, so a large birefringence may be half the real one, and a small one many times too small or of the wrong sign. With Bi, spin–orbit coupling could lower the edge by anything from almost nothing to about 1.2 eV, depending on which states form it. If p, d or f levels of Bi and Te form a band edge, spin–orbit coupling mixes them, which can brighten a weak or forbidden transition, though not one that parity forbids, and can shrink the spread between polarisations."]}, "run_times": {"this_property": ["HSE06 single point with band energies (35 atoms, 2×2×2 k-mesh, bands at 1 k-point): 46 s on 32 vCPUs (AMD EPYC).", "r²SCAN+rVV10 single point with independent-particle optics, 2 runs (35 atoms, 50 k-points): 89 s (1 k-point for the optics, 56 empty bands) and 30 min (192 empty bands) on 16 vCPUs (AMD EPYC).", "Together these used 8.7 vCPU-hours."]}}